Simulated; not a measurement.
{"formula": "Ti2Rh4Zn3", "space_group": "P-3m1", "property": "optical response and colour of a metal", "method": {"name": "r²SCAN", "program": "dft", "known_error": "In our tests on 21 metals, its reflectance near 633 nm missed the measured one by 4 percentage points in the median, but by 19 to 28 in copper, TiN and AuAl₂, and in an earlier test by 38 in VN."}, "notes": ["The spectrum is that of independent particles, without local fields or spin–orbit coupling. The free electrons' damping isn't calculated, but taken as 0.1 eV. The transitions between bands are smeared by 0.1 eV, and their lifetimes, which would smooth peaks and dips, are left out.", "A reflectance is a flat surface's at normal incidence, and the colour is that of its mirror reflection in daylight. They and ε are means over polarisations. The film is free-standing and has that mean ε, and the sunlight is AM1.5G. The sphere is far smaller than the wavelength, and a value for a range is a mean over photon energy. The dip is the lowest clear local minimum from 390 to 750 nm, and its place is only rough.", "The lowest plasmon is taken as the first energy at which ε₁ rises through zero with an ε₂ under 2, or under 5 if that zero is sharp. The strongest peak of energy loss can lie far higher. Over 8 eV ε₁ often grazes zero, so the plasmon can be many eV wide, and another zero could have counted. Its energy hasn't been tested against measurement."], "values": {"unscreened_plasma_energy_of_free_electrons_eV": 3.77, "least_unscreened_plasma_energy_over_polarisations_eV": 3.37, "polarisation_of_plasmon_and_onset": "along c", "lowest_plasmon_eV": 13.34, "interband_onset_eV": null, "reflectance_percent": {"450 nm": 53, "550 nm": 54, "633 nm": 53, "650 nm": 53}, "permittivity_at_633_nm": {"ε1": 7.2, "ε2": 24}, "dip_in_reflectance": {"wavelength_nm": 420, "reflectance_percent": 51}, "interband_ε2": {"0.5 eV": 37, "0.75 eV": 23, "1 eV": 34, "1.25 eV": 36, "1.5 eV": 27, "2 eV": 24, "3 eV": 20, "5 eV": 7.9}, "colour_CIELAB": {"L*": 78, "a*": -1, "b*": 2, "C*": 2}, "sunlight_absorbed_by_an_opaque_piece_percent": 44, "daylight_through_a_10_nm_film_percent": 18, "width_of_hyperbolic_range_eV": 0.0, "absorption_of_a_small_sphere_in_water_um2_per_um3": {"400 to 700 nm": 10, "700 to 1350 nm": 4.3}, "mean_interband_ε2_from_800_to_2500_nm": 31}, "structure": {"cell": {"a": 4.234, "c": 8.065}, "sites": [["Ti", "2d", "1/3", "2/3", 0.2161], ["Rh", "2c", 0, 0, 0.3265], ["Rh", "2d", "1/3", "2/3", 0.891], ["Zn", "1a", 0, 0, 0], ["Zn", "2d", "1/3", "2/3", 0.5577]], "relaxed_in": "r²SCAN", "starting_structure": "a calculated one from the Alexandria database"}, "ground_state": {"method": "r²SCAN", "program": "dft", "energy_above_hull_meV_per_atom": 71, "magnetic_order": "none"}, "notes_on_the_results": {"notes": ["The free electrons' plasma energy is 3.77 eV (3.4 across c and 4.5 along c). The plasmon is given for light polarised along c, where the crystal conducts best. That polarisation's ε₁ first rises through zero at 0.97 eV, but with an ε₂ of 28 that is too damped to count as a plasmon. The lowest zero that is sharp, or has little loss, is the plasmon at 13.34 eV.", "Up to 8 eV, the mean ε₂ of the transitions between bands has a local peak of 41 at 1.2 eV. For light polarised along c, the ε₂ of the transitions between bands is already over 1 at 0.3 eV, the lowest energy that is looked at, so no onset is given. A clear window, in which it stays under 1 just above the plasmon, is looked for only where the plasmon lies under 5 eV.", "At 633 nm, depending on the polarisation, it reflects 55% across c and 49% along c, a contrast of 5 points by the unrounded values.", "The absorption of a small sphere of it in water has no strong, clear peak between 0.5 and 5 eV, but rises to 63 μm² per μm³ by 5 eV. The sphere's plasmon needs ε₁ near −3.5 and a small ε₂.", "From 0.64 eV to 0.97 eV, ε₁ is negative for one polarisation and positive for another, and that is the widest of several such stretches. But to count as hyperbolic it has to be larger in size than ε₂ in both, and no such range is 0.05 eV wide. Within that stretch it comes nearest at 0.75 eV, where ε is 12 + 25i across c and −14 + 30i along c."]}, "run_times": {"this_property": ["r²SCAN single point with independent-particle optics (9 atoms, 576 k-points, 135 bands, k·p interpolation between the k-points): 74 s on 4 vCPUs (Intel Xeon)."]}}